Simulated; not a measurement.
{"formula": "V2RuIr", "space_group": "Cmcm", "property": "Mössbauer parameters", "of": {"nucleus": "99Ru"}, "method": {"name": "r²SCAN", "program": "dft", "known_error": "In our tests its isomer shifts missed 11 measured ones by 0.06 mm/s on average, of a range of 1.9."}, "notes": ["The parameters are for atoms at rest. Velocities are for the γ ray of 89.4 keV. The coupling is eQVzz, for the excited level's tabulated quadrupole moment Q of +231 mb (Stone, IAEA, INDC(NDS)-0833, 2021).", "The hyperfine field rests on the calculated magnetic order, leaves out its orbital and dipolar parts, which can be as large, and isn't given as a value. In our tests on two oxides, with parallel spins, it was 0.9 and 2.9 times the measured one.", "The isomer shift is against Ru metal, from the density at the nucleus by a straight line that is fitted to the measured shifts of 11 sites. Four of those are complex ions, which we calculated in salts of our own choice. We haven't compared this nucleus's calculated couplings with measured ones.", "Spin–orbit coupling is left out, which can move the gradients at and beside Ir. In our tests it moved some heavy elements' by next to nothing, and Bi's in Bi₂Se₃ by over half.", "The gradients are those of the magnetic state, whose order, uneven filling of the orbitals or slight distortion can give a site a gradient or an asymmetry that the structure's symmetry forbids.", "Where the asymmetry is near 1, the signs and Vzz's axis say little.", "The remaining notes are on the crystal's structure and ground state.", "r²SCAN can give a metal moments that are too large, or that the real one lacks, and can choose the wrong order."], "caution": "Some of these results are doubtful; see the notes after them.", "values": {"sites": {"Ru": {"isomer_shift_mm_per_s": 0.0, "quadrupole_coupling_mm_per_s": -0.15, "Vzz_1e21_V_per_m2": -1.96, "asymmetry": 0.93, "Vzz_axis": "along b (towards a neighbouring Ir)", "contact_hyperfine_field_T": null}}}, "structure": {"cell": {"a": 5.788, "b": 6.605, "c": 5.676}, "sites": [["V", "8e", 0.2144, 0, 0], ["Ru", "4c", 0, 0.2808, 0.25], ["Ir", "4c", 0, 0.7187, 0.25]], "relaxed_in": "r²SCAN", "starting_structure": "a calculated one from the Alexandria database"}, "ground_state": {"method": "r²SCAN", "program": "dft", "energy_above_hull_meV_per_atom": 0, "magnetic_order": "antiferromagnetic"}, "notes_on_the_results": {"notes": ["At Ru, a coarser mesh of k-points changes the quadrupole coupling by 0.01 mm/s.", "At Ru the calculation gives a contact hyperfine field of size 4.5 T.", "By Löwdin's projections, Ru's d orbitals hold 7.38 electrons, and dxy + dx²−y² − (dxz + dyz)/2 − dz² is −0.04, with z along the axis of Vzz. These counts move charge from anions to cations, so they compare only between sites with like neighbours, and to about 0.03 electron. A positive imbalance makes Vzz more positive, but uneven p orbitals, which aren't counted, often outweigh it."]}, "run_times": {"this_property": ["r²SCAN single point with electric field gradients, 2 runs (16 atoms, spin-polarised): 98 s (420 k-points) and 2.6 min (864 k-points) on 16 vCPUs (Intel Xeon).", "r²SCAN single point (16 atoms, 432 k-points, spin-polarised): 63 s on 16 vCPUs (AMD EPYC).", "Together these used 84 vCPU-minutes."]}}